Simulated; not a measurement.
{"formula": "BiF3", "space_group": "P6_3/mmc", "property": "spin–orbit splittings at the band edges", "method": {"name": "r²SCAN with spin–orbit coupling", "program": "dft", "known_error": "In our tests on 11 semiconductors with no atom heavier than tellurium, r²SCAN's split-off energies were typically 5% under the measured ones (in Carrier and Wei, arXiv:cond-mat/0403409), while its gaps are usually too narrow, and its spin splittings have had only one test against measurement (Sakano et al., arXiv:1205.3005)."}, "notes": ["The bands, and so the gap, were made self-consistent with spin–orbit coupling, with no atom moved.", "The crystal has an inversion, which with time reversal keeps every level twofold, so no band's spins are split.", "Coordinates of k are in the reciprocal axes of the conventional cell.", "The remaining notes are on the crystal's structure and ground state.", "Without spin–orbit coupling, the gap in r²SCAN of a compound of Pb, Bi or Po can be far wider than the real one, as it is in PbTe and Bi₂Te₃.", "With spin–orbit coupling a gap in r²SCAN is usually too narrow, so it needn't be nearer the real one than the gap without."], "caution": "The crystal's structure or ground state is in some doubt; see the notes after the results.", "values": {"r²SCAN_gap_without_the_coupling_eV": 5.87, "r²SCAN_gap_with_the_coupling_eV": 4.78, "valence_top_at": "near k = (0.5, 0, 0.46)", "conduction_bottom_at": "near k = (0.25, 0.25, 0.5)", "valence_spin_splitting_meV": 0, "valence_spin_splitting_coefficient_α_eV_Å": 0, "conduction_spin_splitting_meV": 0, "conduction_spin_splitting_coefficient_α_eV_Å": 0}, "structure": {"cell": {"a": 4.079, "c": 7.155}, "sites": [["Bi", "2c", "1/3", "2/3", 0.25], ["F", "2b", 0, 0, 0.25], ["F", "4f", "1/3", "2/3", 0.5781]], "relaxed_in": "r²SCAN", "starting_structure": "a calculated one from the Open Quantum Materials Database"}, "ground_state": {"method": "r²SCAN", "program": "dft", "energy_above_hull_meV_per_atom": 40, "magnetic_order": "none"}, "notes_on_the_results": {"notes": ["Without the coupling, neither edge is a threefold level that lies clear of the other bands, so no split-off energy is given.", "The remaining notes are on the crystal's structure and ground state.", "The crystal lies 40 meV per atom above another structure of this formula, in space group Pnma."]}, "run_times": {"this_property": ["r²SCAN+SOC single point with band energies (8 atoms, 144 k-points, with a search for the band edges over many further k-points): 8 s on 16 vCPUs (Intel Xeon)."]}}